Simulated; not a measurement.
{"formula": "Nb6FeRu5", "space_group": "C2/m", "property": "electric field gradients and quadrupole couplings", "method": {"name": "r²SCAN", "program": "dft", "known_error": "In our tests on 74 crystals, none a known magnet or with a U, 83 quadrupole couplings lay typically 10% from the measured ones, but small ones can be far off, and in four salts with nearly degenerate d orbitals Fe's Mössbauer splittings were mostly 1.6 to 3 times too large."}, "notes": ["The gradients are for atoms at rest. Vzz is the tensor's principal value of largest size. A coupling is the size of eQVzz/h, for the isotope's tabulated quadrupole moment Q (Stone, IAEA, INDC(NDS)-0833, 2021). A site's number counts its element's sites in the structure's order.", "The gradients are those of the magnetic state, whose order, uneven filling of the orbitals or slight distortion can give a site a gradient or an asymmetry that the structure's symmetry forbids. Where it makes a site's atoms differ, the largest is given. An NQR line leaves out the hyperfine field of that order, which would split it.", "The remaining notes are on the crystal's structure and ground state.", "The crystal's structure is within 0.1 Å of space group Immm.", "r²SCAN puts the magnetic metals Cr, Fe and Co too low in energy beside many of their compounds, so one that has been made can seem unstable, most of all where that element is among its competing phases.", "r²SCAN can give a metal moments that are too large, or that the real one lacks, and can choose the wrong order."], "caution": "Some of these results are doubtful; see the notes after them.", "values": {"sites": {"Nb1": {"Vzz_1e21_V_per_m2": -1.12, "asymmetry": 0.91, "Vzz_axis": "at 35° to its shortest bond (to Fe)", "isotope": "93Nb", "quadrupole_coupling_size_MHz": 8.69, "highest_NQR_line_MHz": 1.35}, "Nb2": {"Vzz_1e21_V_per_m2": -0.74, "asymmetry": 0.25, "Vzz_axis": "at 60° to its shortest bond (to Fe)", "isotope": "93Nb", "quadrupole_coupling_size_MHz": 5.69, "highest_NQR_line_MHz": 0.944}, "Fe": {"Vzz_1e21_V_per_m2": -1.31, "asymmetry": 0.9}, "Ru1": {"Vzz_1e21_V_per_m2": -5.26, "asymmetry": 0.26, "isotope": "101Ru", "quadrupole_coupling_size_MHz": 58.5, "highest_NQR_line_MHz": 17.3}, "Ru2": {"Vzz_1e21_V_per_m2": 3.79, "asymmetry": 0.59, "isotope": "101Ru", "quadrupole_coupling_size_MHz": 42.1, "highest_NQR_line_MHz": 11.9}, "Ru3": {"Vzz_1e21_V_per_m2": 1.09, "asymmetry": 0.84, "isotope": "101Ru", "quadrupole_coupling_size_MHz": 12.1, "highest_NQR_line_MHz": 3.3}}}, "structure": {"cell": {"a": 14.159, "b": 6.275, "c": 4.429, "beta": 107.91}, "sites": [["Nb", "4g", 0, 0.2377, 0], ["Nb", "8j", 0.1611, 0.2439, 0.6627], ["Fe", "2c", 0, 0, 0.5], ["Ru", "2d", 0, 0.5, 0.5], ["Ru", "4i", 0.1773, 0, 0.1809], ["Ru", "4i", 0.3337, 0, 0.8332]], "relaxed_in": "r²SCAN", "starting_structure": "a calculated one from the Alexandria database"}, "ground_state": {"method": "r²SCAN", "program": "dft", "energy_above_hull_meV_per_atom": 65, "magnetic_order": "antiferromagnetic", "kind_of_order_is_decided_in_this_method": false}, "notes_on_the_results": {"notes": ["By Löwdin's projections, Nb1's d orbitals hold 4.24 electrons, and dxy + dx²−y² − (dxz + dyz)/2 − dz² is −0.07, with z along the axis of Vzz; Nb2's d orbitals hold 4.17 electrons, and dxy + dx²−y² − (dxz + dyz)/2 − dz² is −0.02, with z along the axis of Vzz. These counts move charge from anions to cations, so they compare only between sites with like neighbours, and to about 0.03 electron. A positive imbalance makes Vzz more positive, but uneven p orbitals, which aren't counted, often outweigh it.", "At Fe, Ru1, Ru2 and Ru3, a coarser mesh of k-points may change the gradient by up to a quarter, or by 0.04 × 10²¹ V/m² where it is small.", "Where the asymmetry is near 1, Vzz's sign and axis say little.", "The remaining notes are on the crystal's structure and ground state.", "The magnetic order is undecided, since the lowest states are too close to rank with confidence."]}, "run_times": {"this_property": ["r²SCAN single point with electric field gradients, 2 runs (24 atoms, spin-polarised): 1.9 min (240 k-points) and 3.1 min (525 k-points) on 16 vCPUs (Intel Xeon).", "r²SCAN single point (24 atoms, 240 k-points, spin-polarised): 3.7 min on 16 vCPUs (Intel Xeon).", "Together these used 2.3 vCPU-hours."]}}